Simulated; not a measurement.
{"formula": "Ca2HfSnO6", "space_group": "P2_1/c", "property": "relaxed structure and formation energy", "method": {"name": "r²SCAN", "program": "dft", "known_error": "On oxides and halides in our tests, it missed measured formation enthalpies by 0.07 eV per atom and volumes by 1% on average. Its competing phases and elements may have used any of our builds. Put on one zero, their energies agreed within 0.13 meV per atom in nine of ten, but about one magnetic run in fifty ended in another state."}, "notes": ["A learned potential took the relaxation's first steps, and DFT finished it. No distortion of lower symmetry was looked for, except any that an order of spins or orbitals brings, so the crystal may be unstable against one.", "The values with spin–orbit coupling rest on a further run, with no atom moved. All the others leave it out.", "The hull is built from a list of measured and predicted phases of these elements, in the same method. Most of those were relaxed by a learned potential and then loosely by DFT, which in a few left the potential's cell as it was.", "In our tests the cohesive energies of 22 transition metals missed by 0.4 eV per atom on average, and a compound carries its elements' errors in proportion.", "A label such as O1 counts that element's sites, in the structure's order.", "The formation energy is relative to fcc Ca, hcp Hf, grey Sn and O₂ molecules.", "The gap in r²SCAN is typically 20 to 30% too narrow, by our tests."], "values": {"formation_energy_eV_per_atom": -3.082, "energy_above_hull_meV_per_atom": 0, "cohesive_energy_eV_per_atom": 6.17, "band_gap_eV": 5.1, "gap_is_direct": false, "least_direct_gap_eV": 5.18, "density_g_per_cm3": 6.27, "volume_Å3_per_atom": 12.53, "magnetic_order": "none", "formation_energy_with_spin_orbit_eV_per_atom": -3.079, "band_gap_with_spin_orbit_eV": 5.08, "least_direct_gap_with_spin_orbit_eV": 5.17, "dimensions_of_bonding": 3, "is_polar": false, "nearest_neighbours_Å": {"Sn–O": 2.06, "Hf–O": 2.08, "Ca–O": 2.33}, "neighbours": {"Ca": "8 O at 2.33 to 2.83 Å [1 more O at 3.30 Å]", "Hf": "6 O at 2.08 Å [HfO₆ octahedron]", "Sn": "6 O (4 at 2.06 and 2 at 2.07 Å) [SnO₆ octahedron]", "O1": "1 Sn at 2.07 Å, 1 Hf at 2.08 Å (Sn–O–Hf 146°) and 2 Ca at 2.33 and 2.44 Å", "O2": "1 Sn at 2.06 Å, 1 Hf at 2.08 Å (Sn–O–Hf 147°) and 3 Ca (1 at 2.36, 1 at 2.63 and 1 at 2.83 Å)", "O3": "1 Sn at 2.06 Å, 1 Hf at 2.08 Å (Sn–O–Hf 148°) and 3 Ca (1 at 2.36, 1 at 2.64 and 1 at 2.80 Å)"}, "shortest_distances_of_other_pairs_Å": {"Ca–Sn": 3.24, "Ca–Hf": 3.25, "Ca–Ca": 3.87, "Hf–Sn": 3.97}, "lowest_mixture_of_other_formulas": [{"formula": "CaHfO3", "space_group": "Pnma", "share_of_atoms": 0.5, "formation_energy_eV_per_atom": -3.654, "structure_is_from": "the Materials Project"}, {"formula": "CaSnO3", "space_group": "Pnma", "share_of_atoms": 0.5, "formation_energy_eV_per_atom": -2.5, "structure_is_from": "the Materials Project"}], "energy_above_that_mixture_meV_per_atom": -6}, "structure": {"cell": {"a": 5.535, "b": 5.707, "c": 9.663, "beta": 124.79}, "sites": [["Ca", "4e", 0.2644, 0.051, 0.751], ["Hf", "2a", 0, 0, 0], ["Sn", "2d", 0.5, 0, 0.5], ["O", "4e", 0.1489, 0.0371, 0.2511], ["O", "4e", 0.2548, 0.7017, 0.0545], ["O", "4e", 0.3551, 0.2023, 0.053]], "relaxed_in": "r²SCAN", "before_relaxation": {"source": "a calculated one from the Alexandria database", "space_group": "P2_1/c", "cell": {"a": 5.587, "b": 5.754, "c": 9.759, "beta": 124.83}, "sites": [["Ca", "4e", 0.2643, 0.05, 0.7511], ["Hf", "2a", 0, 0, 0], ["Sn", "2d", 0.5, 0, 0.5], ["O", "4e", 0.1472, 0.0375, 0.2497], ["O", "4e", 0.2543, 0.7031, 0.055], ["O", "4e", 0.3535, 0.2015, 0.053]]}}, "notes_on_the_results": {"notes": ["Through its 8 O, Ca shares faces with 1 Hf and 1 Sn, edges with 4 Ca, 2 Hf and 2 Sn, and corners with 6 Ca, 1 Hf and 1 Sn. Through its 6 O, Hf shares faces with 2 Ca, edges with 4 Ca, and corners with 2 Ca and 6 Sn. Through its 6 O, Sn shares faces with 2 Ca, edges with 4 Ca, and corners with 2 Ca and 6 Hf.", "Learned potentials relaxed some other structures of this formula and put them higher, and DFT didn't calculate them. The nearest is in space group Fm-3m, and is estimated to lie about 160 meV per atom higher.", "The relaxed crystal is itself among the listed phases, one from our own calculations.", "No moments survive from a start with parallel spins.", "The band gap is indirect, from the zone-boundary point k = (0.5, 0, 0) to Γ. The least direct gap lies at Γ. Here k is in the reciprocal axes of the conventional cell."]}, "run_times": {"relaxation_and_ground_state": ["The learned potential PET-MAD, first guess at the structure, which DFT may not use (20 atoms): 11 s on 4 vCPUs (Intel Xeon).", "r²SCAN single point, 2 runs (20 atoms): 11 s (24 k-points) and 18 s (36 k-points, spin-polarised) on 4 vCPUs (AMD EPYC).", "r²SCAN single point (20 atoms, 150 k-points): 16 s on 16 vCPUs (AMD EPYC).", "r²SCAN relaxation (20 atoms, 36 k-points, 4 steps): 8 s on 16 vCPUs (AMD EPYC).", "r²SCAN single point with band energies (20 atoms, 36 k-points, bands at 92 k-points): 13 s on 16 vCPUs (AMD EPYC).", "r²SCAN single point with band energies (20 atoms, 36 k-points, bands at 28 k-points): 16 s on 4 vCPUs (AMD EPYC).", "r²SCAN+SOC single point with band energies (20 atoms, 24 k-points, bands at 12 k-points): 18 s on 16 vCPUs (AMD EPYC).", "Together these used 18 vCPU-minutes."]}}